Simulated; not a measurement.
{"formula": "CaLa2N", "space_group": "P-3m1", "property": "electric field gradients and quadrupole couplings", "method": {"name": "r²SCAN+rVV10", "program": "dft", "known_error": "In our tests on 74 crystals, none a known magnet or with a U, 83 quadrupole couplings lay typically 10% from the measured ones, but small ones can be far off, and in four salts with nearly degenerate d orbitals Fe's Mössbauer splittings were mostly 1.6 to 3 times too large."}, "notes": ["The gradients are for atoms at rest. Vzz is the tensor's principal value of largest size. A coupling is the size of eQVzz/h, for the isotope's tabulated quadrupole moment Q (Stone, IAEA, INDC(NDS)-0833, 2021).", "The gradients are those of the magnetic state, whose order, uneven filling of the orbitals or slight distortion can give a site a gradient or an asymmetry that the structure's symmetry forbids. Where it makes a site's atoms differ, the largest is given. An NQR line leaves out the hyperfine field of that order, which would split it.", "The remaining notes are on the crystal's structure and ground state.", "r²SCAN+rVV10 can give a metal moments that are too large, or that the real one lacks, and can choose the wrong order."], "caution": "Some of these results are doubtful; see the notes after them.", "values": {"sites": {"Ca": {"Vzz_1e21_V_per_m2": -1.56, "asymmetry": 0.0, "isotope": "43Ca", "quadrupole_coupling_size_MHz": 1.54, "highest_NQR_line_MHz": 0.33}, "La": {"Vzz_1e21_V_per_m2": -2.66, "asymmetry": 0.0, "isotope": "139La", "quadrupole_coupling_size_MHz": 13.2, "highest_NQR_line_MHz": 2.84}, "N": {"Vzz_1e21_V_per_m2": 0.1, "asymmetry": 0.0, "Vzz_axis": "along c", "isotope": "14N", "quadrupole_coupling_size_MHz": 0.048, "highest_NQR_line_MHz": 0.036}}}, "structure": {"cell": {"a": 3.752, "c": 9.796}, "sites": [["Ca", "1a", 0, 0, 0], ["La", "2d", "1/3", "2/3", 0.3578], ["N", "1b", 0, 0, 0.5]], "relaxed_in": "r²SCAN+rVV10", "starting_structure": "a calculated one from the Alexandria database"}, "ground_state": {"method": "r²SCAN+rVV10", "program": "dft", "energy_above_hull_meV_per_atom": 39, "magnetic_order": "ferromagnetic", "kind_of_order_is_decided_in_this_method": false}, "notes_on_the_results": {"notes": ["By Löwdin's projections, N's p orbital along the axis of Vzz holds 1.35 electrons, and the two across it 1.35 each on average. These counts move charge from anions to cations, so they compare only between sites with like neighbours, and to about 0.03 electron. In our tests an imbalance of under 0.2 electron followed the gradient poorly.", "At Ca and La, a coarser mesh of k-points may change the gradient by up to a quarter, or by 0.04 × 10²¹ V/m² where it is small."]}, "run_times": {"this_property": ["r²SCAN+rVV10 single point with electric field gradients, 2 runs (4 atoms, spin-polarised): 38 s (3,888 k-points) and 98 s (9,000 k-points) on 16 vCPUs (AMD EPYC).", "r²SCAN+rVV10 single point (4 atoms, 1,944 k-points, spin-polarised): 35 s on 16 vCPUs (AMD EPYC).", "Together these used 46 vCPU-minutes."]}}